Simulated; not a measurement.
{"material": "amorphous HfMgO₃ on monolayer MoTe₂", "family": "amorphous insulators on monolayer channels", "design": {"channel": "MoTe2", "host": "Hf", "guest": "Mg", "share": 0.5, "nitrogen": 0}, "what": "one cell of amorphous HfMgO₃", "formula": "Hf22Mg22O66", "method": "Quenched from the melt with the learned potential PET-MAD, which also gave the vibrations, and relaxed with its cell in r²SCAN (our DFT code). The gap with vibrations is from one snapshot, so its difference from the gap at rest is noisy. A gap is at Γ. It passes over one filled level for every 20 anions, and up to as many empty ones that are spread over fewer than ten atoms. The optical permittivity is from r²SCAN in VASP.", "check_against_measurements": {"summary": "This method failed its check, against 20 barriers for holes by photoemission on MoS₂ and WS₂ of one or more layers. A change of insulator was 1.31 eV off (root mean square), where 0.5 was allowed and predicting no change gives 1.28. The values were 1.0 eV off, and the worst, one each of TiO₂ and ZnO, 2.5 eV. Three changes of channel on silica were 0.95 eV off, against 0.57. Six conduction edges by internal photoemission were from 0.4 eV too low to 1.4 eV too high. These figures are from before hydrogen was tethered to the anions in the melt. The channel's gap, which the barrier for electrons subtracts, is unchecked, as are the density, the permittivity and the bonds.", "properties": {}}, "caveats": ["By our own rule, a cell is partly crystallised if its cations' strongest Bragg peak is over half a perfect crystal's. Glassy ones have 0.15 to 0.4 of it, and some lie between.", "The hybrid's gaps of these glasses can miss those of real films by about 2 eV either way. Silica's is 9.9 eV against a measured 8.9 (Afanas'ev and Stesmans, 2000)."], "quench_ps": 13.8, "partly_crystallised": false, "density_g_cm3": 6.685, "optical_permittivity_zz": 3.575, "gap_ev": {"r2scan": 4.525, "hse06": 5.537, "dielectric_dependent_pbe0": 6.562, "dielectric_dependent_pbe0_with_vibrations": 6.105}, "cations": {"Hf": {"anions_around": 6.227, "median_bond_angstrom": 2.103}, "Mg": {"anions_around": 4.682, "median_bond_angstrom": 2.029}}, "largest_force_left_ev_angstrom": 0.035, "structure_from_learned_potential": {"lattice_angstrom": [[11.116, 0.0, 0.0], [0.0, 11.116, 0.0], [0.0, 0.0, 11.116]], "sites_fractional": [["O", 0.9554, 0.6067, 0.4883], ["Hf", 0.0763, 0.9911, 0.2332], ["O", 0.5994, 0.2269, 0.8146], ["O", 0.8006, 0.7986, 0.139], ["Hf", 0.4609, 0.2172, 0.6921], ["O", 0.0993, 0.635, 0.0749], ["Hf", 0.932, 0.7263, 0.0325], ["O", 0.4558, 0.1633, 0.5227], ["O", 0.3605, 0.3732, 0.0022], ["Mg", 0.7673, 0.146, 0.1148], ["O", 0.1054, 0.77, 0.6058], ["Mg", 0.812, 0.9128, 0.2811], ["O", 0.3027, 0.2742, 0.2062], ["Mg", 0.6874, 0.8529, 0.0135], ["O", 0.4239, 0.0548, 0.3155], ["O", 0.1147, 0.1957, 0.9593], ["O", 0.9763, 0.8866, 0.3374], ["Mg", 0.7199, 0.6568, 0.2539], ["Hf", 0.7266, 0.4287, 0.0531], ["O", 0.9094, 0.1137, 0.8608], ["O", 0.3292, 0.5455, 0.2152], ["Hf", 0.114, 0.1015, 0.5058], ["Hf", 0.9061, 0.1319, 0.6778], ["O", 0.3265, 0.3498, 0.6926], ["Mg", 0.3768, 0.2296, 0.3666], ["O", 0.5567, 0.7442, 0.0124], ["O", 0.2187, 0.2391, 0.4459], ["O", 0.0779, 0.7104, 0.8621], ["Hf", 0.3537, 0.6238, 0.3804], ["Mg", 0.1874, 0.3491, 0.5749], ["O", 0.5691, 0.9563, 0.4824], ["O", 0.0146, 0.9848, 0.638], ["Mg", 0.1122, 0.5499, 0.796], ["O", 0.5583, 0.3762, 0.6437], ["O", 0.5296, 0.3078, 0.3343], ["Mg", 0.9429, 0.457, 0.2328], ["O", 0.9057, 0.8821, 0.9096], ["Mg", 0.5664, 0.7817, 0.4414], ["O", 0.1813, 0.6801, 0.3886], ["Hf", 0.7944, 0.6898, 0.5192], ["O", 0.4996, 0.6109, 0.7736], ["Hf", 0.1312, 0.6026, 0.5464], ["Mg", 0.7706, 0.9917, 0.8512], ["O", 0.271, 0.4898, 0.4866], ["O", 0.4872, 0.5586, 0.4902], ["O", 0.8594, 0.748, 0.6884], ["O", 0.8281, 0.5563, 0.1491], ["Mg", 0.6241, 0.9276, 0.6525], ["Hf", 0.3024, 0.9957, 0.776], ["O", 0.9345, 0.0568, 0.1279], ["O", 0.2511, 0.5921, 0.6937], ["O", 0.2572, 0.013, 0.6037], ["O", 0.7463, 0.0884, 0.2916], ["Hf", 0.4085, 0.5137, 0.6453], ["Mg", 0.1806, 0.2785, 0.8071], ["O", 0.7577, 0.0368, 0.6835], ["O", 0.8507, 0.3069, 0.172], ["O", 0.6288, 0.2767, 0.0789], ["O", 0.7405, 0.7854, 0.3799], ["O", 0.0497, 0.1508, 0.3118], ["O", 0.9321, 0.1402, 0.4962], ["O", 0.3278, 0.6208, 0.9809], ["Mg", 0.995, 0.3271, 0.9978], ["Hf", 0.8833, 0.4327, 0.5306], ["O", 0.3273, 0.8117, 0.1304], ["O", 0.5274, 0.6905, 0.2871], ["Hf", 0.2093, 0.7791, 0.9849], ["Mg", 0.5701, 0.1484, 0.9699], ["Hf", 0.7129, 0.365, 0.7698], ["O", 0.2059, 0.047, 0.1152], ["O", 0.1382, 0.9415, 0.8564], ["O", 0.9857, 0.3763, 0.3851], ["O", 0.0674, 0.8643, 0.0775], ["O", 0.8518, 0.3071, 0.67], ["O", 0.0856, 0.3935, 0.1504], ["Hf", 0.0234, 0.0299, 0.971], ["Mg", 0.3676, 0.9801, 0.1671], ["Hf", 0.7082, 0.6621, 0.7796], ["Mg", 0.1433, 0.3009, 0.2933], ["O", 0.8222, 0.6522, 0.9167], ["O", 0.1288, 0.4249, 0.9104], ["O", 0.6923, 0.0286, 0.0035], ["Mg", 0.5906, 0.1233, 0.3844], ["O", 0.6492, 0.4891, 0.8863], ["O", 0.3218, 0.1657, 0.8334], ["O", 0.769, 0.5258, 0.6645], ["O", 0.3862, 0.7952, 0.4539], ["O", 0.4726, 0.0155, 0.717], ["Hf", 0.2147, 0.4914, 0.0677], ["Hf", 0.2882, 0.1988, 0.0409], ["Hf", 0.0065, 0.8361, 0.7426], ["Mg", 0.1056, 0.8292, 0.4387], ["O", 0.7439, 0.5415, 0.4238], ["O", 0.5561, 0.5099, 0.102], ["O", 0.6536, 0.8381, 0.8233], ["O", 0.0533, 0.4592, 0.6354], ["O", 0.4269, 0.0914, 0.0442], ["O", 0.6423, 0.7435, 0.6046], ["Hf", 0.8699, 0.2168, 0.3429], ["Hf", 0.3885, 0.9763, 0.4741], ["O", 0.1958, 0.9733, 0.3866], ["O", 0.1013, 0.2101, 0.6607], ["Hf", 0.4497, 0.6714, 0.1275], ["Mg", 0.4813, 0.3559, 0.1695], ["Mg", 0.6089, 0.4165, 0.4517], ["Mg", 0.4869, 0.7702, 0.8537], ["O", 0.3381, 0.8449, 0.8677], ["Mg", 0.4739, 0.502, 0.9299], ["O", 0.7623, 0.3109, 0.4488], ["O", 0.8328, 0.3589, 0.9228]]}, "structure_after_r2scan": {"lattice_angstrom": [[11.048, -0.258, -0.087], [-0.258, 11.079, -0.166], [-0.087, -0.166, 11.206]], "sites_fractional": [["O", 0.9629, 0.6158, 0.4917], ["Hf", 0.069, 0.9865, 0.2369], ["O", 0.6047, 0.2148, 0.808], ["O", 0.8058, 0.7999, 0.1252], ["Hf", 0.4626, 0.2185, 0.6921], ["O", 0.1051, 0.6293, 0.0666], ["Hf", 0.9292, 0.705, 0.0334], ["O", 0.4575, 0.1644, 0.5246], ["O", 0.3536, 0.3669, 0.0046], ["Mg", 0.7599, 0.1435, 0.1238], ["O", 0.1181, 0.7803, 0.6113], ["Mg", 0.8062, 0.9118, 0.2699], ["O", 0.305, 0.2699, 0.2155], ["Mg", 0.7058, 0.8492, 0.9904], ["O", 0.4203, 0.0467, 0.3241], ["O", 0.13, 0.1895, 0.9598], ["O", 0.9661, 0.8776, 0.3408], ["Mg", 0.7065, 0.6632, 0.2066], ["Hf", 0.7187, 0.4201, 0.0623], ["O", 0.9179, 0.1424, 0.8741], ["O", 0.3307, 0.5382, 0.211], ["Hf", 0.1147, 0.1008, 0.5096], ["Hf", 0.915, 0.1448, 0.6846], ["O", 0.3331, 0.3568, 0.7045], ["Mg", 0.3759, 0.221, 0.3713], ["O", 0.561, 0.7512, 0.0208], ["O", 0.2192, 0.2422, 0.4531], ["O", 0.0628, 0.7046, 0.8597], ["Hf", 0.3549, 0.6249, 0.3787], ["Mg", 0.1861, 0.3542, 0.5836], ["O", 0.5775, 0.9621, 0.4783], ["O", 0.015, 0.9919, 0.646], ["Mg", 0.1154, 0.5469, 0.7958], ["O", 0.5572, 0.3789, 0.6461], ["O", 0.5311, 0.3023, 0.3393], ["Mg", 0.9461, 0.452, 0.2314], ["O", 0.9017, 0.9054, 0.8872], ["Mg", 0.5679, 0.789, 0.433], ["O", 0.1823, 0.6764, 0.3891], ["Hf", 0.8038, 0.6999, 0.4909], ["O", 0.5153, 0.6128, 0.7677], ["Hf", 0.1403, 0.6104, 0.5528], ["Mg", 0.768, 0.0184, 0.8507], ["O", 0.2716, 0.4922, 0.4924], ["O", 0.4914, 0.5548, 0.4809], ["O", 0.8627, 0.7539, 0.6694], ["O", 0.8486, 0.5629, 0.1384], ["Mg", 0.6288, 0.932, 0.6464], ["Hf", 0.3052, 0.9867, 0.7725], ["O", 0.9318, 0.05, 0.1279], ["O", 0.2611, 0.5942, 0.699], ["O", 0.2533, 0.0184, 0.6057], ["O", 0.7451, 0.0842, 0.2929], ["Hf", 0.4153, 0.5164, 0.6378], ["Mg", 0.2028, 0.2758, 0.8148], ["O", 0.7634, 0.0467, 0.6841], ["O", 0.8358, 0.308, 0.186], ["O", 0.6154, 0.2717, 0.0854], ["O", 0.7292, 0.7733, 0.351], ["O", 0.0454, 0.1468, 0.3162], ["O", 0.9354, 0.1463, 0.5042], ["O", 0.3312, 0.611, 0.9734], ["Mg", 0.9894, 0.3063, 0.9603], ["Hf", 0.8818, 0.4387, 0.5407], ["O", 0.3203, 0.8082, 0.1223], ["O", 0.497, 0.7139, 0.2854], ["Hf", 0.2031, 0.7791, 0.9786], ["Mg", 0.5636, 0.1437, 0.9672], ["Hf", 0.7124, 0.3711, 0.7787], ["O", 0.2004, 0.0403, 0.1237], ["O", 0.1434, 0.9383, 0.8648], ["O", 0.984, 0.3801, 0.3894], ["O", 0.057, 0.8555, 0.0721], ["O", 0.8546, 0.3136, 0.6797], ["O", 0.0868, 0.3855, 0.1531], ["Hf", 0.022, 0.0275, 0.9736], ["Mg", 0.366, 0.9747, 0.1721], ["Hf", 0.7107, 0.6808, 0.7536], ["Mg", 0.1442, 0.3008, 0.2995], ["O", 0.8014, 0.6741, 0.9095], ["O", 0.1261, 0.4183, 0.9034], ["O", 0.6895, 0.0307, 0.0015], ["Mg", 0.5921, 0.1238, 0.3865], ["O", 0.6212, 0.4564, 0.909], ["O", 0.3379, 0.1578, 0.8294], ["O", 0.7677, 0.5215, 0.6801], ["O", 0.3877, 0.7914, 0.476], ["O", 0.4671, 0.0, 0.6939], ["Hf", 0.2086, 0.4837, 0.0653], ["Hf", 0.2912, 0.1913, 0.053], ["Hf", 0.0069, 0.8418, 0.7412], ["Mg", 0.1011, 0.8224, 0.4371], ["O", 0.7503, 0.5349, 0.4415], ["O", 0.5849, 0.5262, 0.1427], ["O", 0.6477, 0.8472, 0.8122], ["O", 0.0541, 0.4676, 0.6361], ["O", 0.4222, 0.0802, 0.0452], ["O", 0.6544, 0.7484, 0.5841], ["Hf", 0.8694, 0.2189, 0.3528], ["Hf", 0.3928, 0.9745, 0.4872], ["O", 0.1888, 0.9709, 0.3898], ["O", 0.1071, 0.217, 0.6696], ["Hf", 0.4418, 0.674, 0.1214], ["Mg", 0.481, 0.3666, 0.1862], ["Mg", 0.6105, 0.4127, 0.4574], ["Mg", 0.4888, 0.7668, 0.8595], ["O", 0.3381, 0.837, 0.8635], ["Mg", 0.4511, 0.4887, 0.9088], ["O", 0.7605, 0.3052, 0.4602], ["O", 0.8301, 0.3722, 0.928]]}, "run_times": ["r²SCAN and HSE06 on the channel in our DFT code, 2 runs (3 to 12 atoms): 17 to 235 s each on 16 vCPUs (AMD EPYC, Intel Xeon).", "melt, quench and vibrations of the glass with PET-MAD, 6 runs (110 atoms): 1,648 to 2,528 s each on 4 vCPUs (AMD EPYC).", "r²SCAN relaxation of the glass in our DFT code, 6 runs (110 atoms): 123 to 495 s each on 16 vCPUs (AMD EPYC, Intel Xeon).", "levels of the glass in our DFT code, once with HSE06 and twice with dielectric-dependent PBE0, 6 runs (110 atoms): 381 to 506 s each on 16 vCPUs (AMD EPYC).", "melt and quench of the film with PET-MAD, 16 runs (162 atoms): 2,779 to 4,248 s each on 4 vCPUs (AMD EPYC).", "relaxation of the sheet on the film with PET-MAD and D3, 16 runs (198 atoms): 366 to 785 s each on 4 vCPUs (AMD EPYC, Intel Xeon).", "r²SCAN+rVV10 relaxation of the stack in our DFT code, 15 runs (198 atoms): 132 to 308 s each on 16 vCPUs (AMD EPYC, Intel Xeon).", "r²SCAN+rVV10 relaxation of the stack in our DFT code, with no result as it stopped with an error, 2 runs: 454 to 759 s each on 16 vCPUs (AMD EPYC, Intel Xeon)."]}